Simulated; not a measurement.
{"formula": "RbNaAg2Se2", "space_group": "P-3m1", "property": "Bader charges", "method": {"name": "r²SCAN+rVV10, with Bader's analysis of the density", "program": "our DFT code", "known_error": "In our tests on over 100 crystals, our DFT code's and VASP's mean charges of an element differed by 0.01 e in the median, and by about 0.3 e at most, in perchlorates, where our DFT code's match a calculation with all the electrons."}, "notes": ["A Bader charge is not an oxidation state: in a salt it's usually smaller, and in an alloy it also counts how the atoms share the space.", "Our own script averages the atoms' charges, and gives any maximum of the density on a bond between two like atoms of a non-metal or metalloid to those atoms.", "The remaining notes are on the crystal's structure and ground state.", "r²SCAN+rVV10 puts Cu's and Ag's filled d levels too high, so such a compound's gap is typically 0.6 to 1.1 eV too narrow, and can close."], "structure": {"cell": {"a": 4.544, "c": 8.319}, "sites": [["Rb", "1a", 0, 0, 0], ["Na", "1b", 0, 0, 0.5], ["Ag", "2d", "1/3", "2/3", 0.3127], ["Se", "2d", "1/3", "2/3", 0.7159]], "relaxed_in": "r²SCAN+rVV10", "starting_structure": "a calculated one from the Alexandria database"}, "values": {"mean_charges_e": {"Rb": 0.78, "Na": 0.84, "Ag": 0.14, "Se": -0.95}, "mean_basin_volumes_Å3": {"Rb": 27.4, "Na": 8.9, "Ag": 23.8, "Se": 32.5}}, "ground_state": {"method": "r²SCAN+rVV10", "program": "our DFT code", "energy_above_hull_meV_per_atom": 21, "magnetic_order": "none"}, "run_times": {"this_property": ["Our DFT code, r²SCAN+rVV10 single point with Bader charges (6 atoms, 320 k-points): 20 s on 4 vCPUs (Intel Xeon)."]}}